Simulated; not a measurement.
{"series": "The ions of TiBr3X, in the gas", "what_changes": "the ligand X", "about": "These values are gathered from the members' own records, and the series may have further members that aren't given here. A pair of members is compared in the methods that have both. The methods disagree on it if two put it in opposite orders, each by more than any stated margin, and it's otherwise too close to tell if one is within that margin. Signs are counted likewise. A percentage is null where the mean size is within the margin. Agreement between methods doesn't show that they're right.", "quantities": [{"quantity": "the vertical ionisation energy, in eV", "methods_and_checks": ["Single points in PySCF, in a triple-zeta basis with diffuse functions (quadruple zeta for CCSD(T)), on ωB97X-D3(BJ) structures, with a shared spin–orbit shift and, unless the value is vertical, zero-point energy. A member may never have been made. The check that follows covers only the members that are marked as within it. On 24 measured vertical ionisation energies of transition metals' compounds (d⁰ and d¹⁰ halides and oxides, metallocenes and two carbonyls), ωB97M-V is off by a mean of 0.22 eV (2.3%), which passes the limit of 5% that was set beforehand, as do its trends."], "members": [{"member": "TiCpBr3 (X = Cp)", "ωB97M-V": 9.41, "PBE0-D3(BJ)": 9.08, "r²SCAN-D4": 8.91, "B2GP-PLYP-D3(BJ)": 9.2}, {"member": "Ti(MeCp)Br3 (X = MeCp, methylcyclopentadienyl)", "ωB97M-V": 9.25, "PBE0-D3(BJ)": 8.93, "r²SCAN-D4": 8.74, "B2GP-PLYP-D3(BJ)": 9.06}, {"member": "TiClBr3 (X = Cl)", "note": "It's within the check.", "ωB97M-V": 10.73, "PBE0-D3(BJ)": 10.41, "r²SCAN-D4": 10.27, "B2GP-PLYP-D3(BJ)": 10.58, "CCSD(T)": 10.69}, {"member": "TiBr4 (X = Br)", "note": "It's within the check.", "ωB97M-V": 10.66, "PBE0-D3(BJ)": 10.33, "r²SCAN-D4": 10.1, "B2GP-PLYP-D3(BJ)": 10.49, "CCSD(T)": 10.61}], "agreement": {"margin": 0.05, "all methods": {"on_each_member's_sign": {"agree": 4, "disagree": 0}, "on_each_pair's_order": {"agree": 6, "disagree": 0}}, "PBE0-D3(BJ) against ωB97M-V": {"on_each_member's_sign": {"agree": 4, "disagree": 0}, "on_each_pair's_order": {"agree": 6, "disagree": 0}, "mean_difference": -0.325, "mean_absolute_difference_as_percent_of_the_mean_size": 3.2, "mean_absolute_difference_in_changes_between_members_as_percent_of_their_mean_size": 0.7}, "r²SCAN-D4 against ωB97M-V": {"on_each_member's_sign": {"agree": 4, "disagree": 0}, "on_each_pair's_order": {"agree": 6, "disagree": 0}, "mean_difference": -0.508, "mean_absolute_difference_as_percent_of_the_mean_size": 5.1, "mean_absolute_difference_in_changes_between_members_as_percent_of_their_mean_size": 5.4}, "B2GP-PLYP-D3(BJ) against ωB97M-V": {"on_each_member's_sign": {"agree": 4, "disagree": 0}, "on_each_pair's_order": {"agree": 6, "disagree": 0}, "mean_difference": -0.18, "mean_absolute_difference_as_percent_of_the_mean_size": 1.8, "mean_absolute_difference_in_changes_between_members_as_percent_of_their_mean_size": 3.5}, "CCSD(T) against ωB97M-V": {"on_each_member's_sign": {"agree": 2, "disagree": 0}, "on_each_pair's_order": {"agree": 1, "disagree": 0}, "mean_difference": -0.045, "mean_absolute_difference_as_percent_of_the_mean_size": 0.4, "mean_absolute_difference_in_changes_between_members_as_percent_of_their_mean_size": 14.3}}}, {"quantity": "the adiabatic ionisation energy, in eV", "methods_and_checks": ["Single points in PySCF, in a triple-zeta basis with diffuse functions (quadruple zeta for CCSD(T)), on ωB97X-D3(BJ) structures, with a shared spin–orbit shift and, unless the value is vertical, zero-point energy. A member may never have been made. Each ion has the lowest form that any start reached. Other isomers weren't searched for, and may lie lower. The check that follows covers only the members that are marked as within it. On 23 measured adiabatic ionisation energies of transition metals' compounds (small oxides, carbonyls, Cp compounds and three monofluorides), ωB97M-V is off by a mean of 0.22 eV (2.9%), which passes the limit of 5% that was set beforehand, as do its trends."], "members": [{"member": "TiCpBr3 (X = Cp)", "note": "In r²SCAN-D4 the adiabatic ionisation energy is above the vertical one, by up to 0.21 eV in electronic energy, which a method's own lowest structures and states couldn't give. These are single points on ωB97X-D3(BJ)'s, so at least one of the two values is poor there.", "ωB97M-V": 9.24, "PBE0-D3(BJ)": 9.11, "r²SCAN-D4": 9.14, "B2GP-PLYP-D3(BJ)": 9.24}, {"member": "Ti(MeCp)Br3 (X = MeCp, methylcyclopentadienyl)", "ωB97M-V": 8.89, "PBE0-D3(BJ)": 8.68, "r²SCAN-D4": 8.51, "B2GP-PLYP-D3(BJ)": 8.79}, {"member": "TiClBr3 (X = Cl)", "ωB97M-V": 10.38, "PBE0-D3(BJ)": 10.24, "r²SCAN-D4": 10.25, "B2GP-PLYP-D3(BJ)": 10.36, "CCSD(T)": 10.45}, {"member": "TiBr4 (X = Br)", "ωB97M-V": 10.32, "PBE0-D3(BJ)": 10.17, "r²SCAN-D4": 10.17, "B2GP-PLYP-D3(BJ)": 10.27, "CCSD(T)": 10.38}], "agreement": {"margin": 0.05, "all methods": {"on_each_member's_sign": {"agree": 4, "disagree": 0}, "on_each_pair's_order": {"agree": 6, "disagree": 0}}, "PBE0-D3(BJ) against ωB97M-V": {"on_each_member's_sign": {"agree": 4, "disagree": 0}, "on_each_pair's_order": {"agree": 6, "disagree": 0}, "mean_difference": -0.158, "mean_absolute_difference_as_percent_of_the_mean_size": 1.6, "mean_absolute_difference_in_changes_between_members_as_percent_of_their_mean_size": 4.5}, "r²SCAN-D4 against ωB97M-V": {"on_each_member's_sign": {"agree": 4, "disagree": 0}, "on_each_pair's_order": {"agree": 6, "disagree": 0}, "mean_difference": -0.19, "mean_absolute_difference_as_percent_of_the_mean_size": 2.0, "mean_absolute_difference_in_changes_between_members_as_percent_of_their_mean_size": 15.5}, "B2GP-PLYP-D3(BJ) against ωB97M-V": {"on_each_member's_sign": {"agree": 4, "disagree": 0}, "on_each_pair's_order": {"agree": 6, "disagree": 0}, "mean_difference": -0.0425, "mean_absolute_difference_as_percent_of_the_mean_size": 0.4, "mean_absolute_difference_in_changes_between_members_as_percent_of_their_mean_size": 5.9}, "CCSD(T) against ωB97M-V": {"on_each_member's_sign": {"agree": 2, "disagree": 0}, "on_each_pair's_order": {"agree": 1, "disagree": 0}, "mean_difference": 0.065, "mean_absolute_difference_as_percent_of_the_mean_size": 0.6, "mean_absolute_difference_in_changes_between_members_as_percent_of_their_mean_size": 16.7}}}, {"quantity": "the adiabatic electron affinity, in eV", "methods_and_checks": ["Single points in PySCF, in a triple-zeta basis with diffuse functions (quadruple zeta for CCSD(T)), on ωB97X-D3(BJ) structures, with a shared spin–orbit shift and, unless the value is vertical, zero-point energy. A member may never have been made. Each ion has the lowest form that any start reached. Other isomers weren't searched for, and may lie lower. The check that follows covers only the members that are marked as within it. On 36 measured adiabatic electron affinities of transition metals' compounds (mostly oxides and carbonyls, with only two halides), ωB97M-V is off by a mean of 0.20 eV (9.8%), which passes the limit of 12% that was set beforehand, as do its trends."], "members": [{"member": "TiCpBr3 (X = Cp)", "ωB97M-V": 2.64, "PBE0-D3(BJ)": 2.35, "r²SCAN-D4": 2.09, "B2GP-PLYP-D3(BJ)": 1.99}, {"member": "Ti(MeCp)Br3 (X = MeCp, methylcyclopentadienyl)", "ωB97M-V": 2.58, "PBE0-D3(BJ)": 2.29, "r²SCAN-D4": 2.03, "B2GP-PLYP-D3(BJ)": 1.93}, {"member": "TiClBr3 (X = Cl)", "note": "ωB97M-V is 0.46 eV from CCSD(T) for this value, so the main value is unsure. CCSD(T) is unsure, since its triples move it by 0.75 eV for this value.", "ωB97M-V": 3.25, "PBE0-D3(BJ)": 2.94, "r²SCAN-D4": 2.55, "B2GP-PLYP-D3(BJ)": 2.63, "CCSD(T)": 2.79}, {"member": "TiBr4 (X = Br)", "note": "ωB97M-V is 0.48 eV from CCSD(T) for this value, so the main value is unsure. CCSD(T) is unsure, since its triples move it by 0.78 eV for this value.", "ωB97M-V": 3.28, "PBE0-D3(BJ)": 2.97, "r²SCAN-D4": 2.58, "B2GP-PLYP-D3(BJ)": 2.61, "CCSD(T)": 2.8}], "agreement": {"margin": 0.05, "all methods": {"on_each_member's_sign": {"agree": 4, "disagree": 0}, "on_each_pair's_order": {"agree": 5, "disagree": 0, "too_close_to_tell": 1}}, "PBE0-D3(BJ) against ωB97M-V": {"on_each_member's_sign": {"agree": 4, "disagree": 0}, "on_each_pair's_order": {"agree": 5, "disagree": 0, "too_close_to_tell": 1}, "mean_difference": -0.3, "mean_absolute_difference_as_percent_of_the_mean_size": 10.2, "mean_absolute_difference_in_changes_between_members_as_percent_of_their_mean_size": 3.0}, "r²SCAN-D4 against ωB97M-V": {"on_each_member's_sign": {"agree": 4, "disagree": 0}, "on_each_pair's_order": {"agree": 5, "disagree": 0, "too_close_to_tell": 1}, "mean_difference": -0.625, "mean_absolute_difference_as_percent_of_the_mean_size": 21.3, "mean_absolute_difference_in_changes_between_members_as_percent_of_their_mean_size": 22.1}, "B2GP-PLYP-D3(BJ) against ωB97M-V": {"on_each_member's_sign": {"agree": 4, "disagree": 0}, "on_each_pair's_order": {"agree": 5, "disagree": 0, "too_close_to_tell": 1}, "mean_difference": -0.648, "mean_absolute_difference_as_percent_of_the_mean_size": 22.0, "mean_absolute_difference_in_changes_between_members_as_percent_of_their_mean_size": 5.5}, "CCSD(T) against ωB97M-V": {"on_each_member's_sign": {"agree": 2, "disagree": 0}, "on_each_pair's_order": {"agree": 0, "disagree": 0, "too_close_to_tell": 1}, "mean_difference": -0.47, "mean_absolute_difference_as_percent_of_the_mean_size": 14.4, "mean_absolute_difference_in_changes_between_members_as_percent_of_their_mean_size": null}}}, {"quantity": "the peak of the total cross section for ionisation by electrons, in Å²", "methods_and_checks": ["The binary-encounter-Bethe (BEB) model, on PySCF's Hartree–Fock orbitals with its threshold moved to DFT's ionisation energy, or on G₀W₀'s levels from ωB97X-D3(BJ). Both have core potentials beyond Ne. On 1 measured peak cross section of a transition metal's compound, BEB on Hartree–Fock's levels is off by 0.30 Å² (2.0%), but that is too few to judge."], "members": [{"member": "TiCpBr3 (X = Cp)", "BEB on Hartree–Fock's levels": 24.7, "BEB on G₀W₀'s levels": 28.1}, {"member": "Ti(MeCp)Br3 (X = MeCp, methylcyclopentadienyl)", "BEB on Hartree–Fock's levels": 27.1, "BEB on G₀W₀'s levels": 31.0}, {"member": "TiClBr3 (X = Cl)", "BEB on Hartree–Fock's levels": 16.8, "BEB on G₀W₀'s levels": 19.1}, {"member": "TiBr4 (X = Br)", "BEB on Hartree–Fock's levels": 18.1, "BEB on G₀W₀'s levels": 20.1}], "agreement": {"BEB on G₀W₀'s levels against BEB on Hartree–Fock's levels": {"on_each_member's_sign": {"agree": 4, "disagree": 0}, "on_each_pair's_order": {"agree": 6, "disagree": 0}, "mean_difference": 2.9, "mean_absolute_difference_as_percent_of_the_mean_size": 13.4, "mean_absolute_difference_in_changes_between_members_as_percent_of_their_mean_size": 18.1}}}, {"quantity": "the mean static electronic polarisability, in Å³", "methods_and_checks": ["ωB97M-V without its VV10 term, in PySCF, with all electrons in x2c-TZVPPall and diffuse functions. The polarisability is the electronic part alone, from the dipole in small static fields. The check that follows covers only the members that are marked as within it. On 16 measured polarisabilities (of hydrides, halides, three metallocenes and OsO4), ωB97M-V is off by a mean of 0.31 Å³ (3.6%), which passes the limit of 6% that was set beforehand, as do its trends."], "members": [{"member": "TiCpBr3 (X = Cp)", "ωB97M-V": 22.8}, {"member": "Ti(MeCp)Br3 (X = MeCp, methylcyclopentadienyl)", "ωB97M-V": 24.6}, {"member": "TiClBr3 (X = Cl)", "ωB97M-V": 17.4}, {"member": "TiBr4 (X = Br)", "ωB97M-V": 18.6}]}]}